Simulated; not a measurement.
{"formula": "Tb2SnI2", "space_group": "R-3m", "property": "orbital make-up of the electronic states", "method": {"name": "r²SCAN+rVV10, with Löwdin's projections of the states", "program": "our DFT code", "known_error": "In our tests on 61 crystals, our DFT code and VASP agreed within 0.05 eV on a centre and 1 point on a share nine times in ten, but another choice of orbitals often changes a share by 10 to 60% of itself, and typically moves a centre by 0.1 eV, or by 0.3 for an early metal's d and 0.7 for a metal's p."}, "notes": ["Our DFT code projects the states on free atoms' orbitals, made orthogonal by Löwdin's method, and our own script averages over energy, so counts and shares are approximate.", "A shell's centre is the mean energy of the middle 80% of its filled states, over all its element's atoms, and its marks are the means around their 10% and 90% points. Its count includes its share of the bonds, so a formally empty shell has one too.", "Energies are from the valence-band top, and states are counted down to −17 eV. A shell may have gaps between its marks, so its centre is a mean and needn't be a level. Weight in a distant band can pull a mark far out, and the centre too.", "The shares of the highest filled and the lowest empty state are means over any states that are degenerate with them. Those within 0.3 eV can differ, since a flatter band nearby can outweigh that state.", "The rest of the states lies in shells that aren't named, such as most elements' outer s, or in no orbital, as between the atoms. Most metals' empty p shells aren't projected on, so their neighbours' counts and shares take in part of that weight.", "The d shell of Tb is wide enough to take in part of the neighbours' states, so its weight in the filled states can be too high.", "These states are calculated without spin–orbit coupling, which would split I 5p and Sn 5p, and could mix or swap the make-up of the band edges.", "The remaining notes are on the crystal's structure and ground state.", "Tb is calculated as trivalent, with its 4f electrons held in the core, so their moment and levels are left out. Its PAW file is pslibrary's, regenerated with an added f projector that was set by agreement with VASP.", "The ground state's values with spin–orbit coupling are our DFT code's without it, plus the changes that VASP finds in r²SCAN, since our DFT code can't add it with our PAW files that hold 4f electrons in the core."], "caution": "The crystal's structure or ground state is in some doubt; see the notes after the results.", "structure": {"cell": {"a": 4.362, "c": 31.856}, "sites": [["Tb", "6c", 0, 0, 0.3865], ["Sn", "3a", 0, 0, 0], ["I", "6c", 0, 0, 0.2197]], "relaxed_in": "r²SCAN+rVV10", "starting_structure": "a calculated one, made by putting other elements into a structure from the Materials Project or the Crystallography Open Database and relaxing it with the learned potential PET-OMat"}, "values": {"filled_shells": {"Tb 5d": {"electrons_per_atom": 2.0, "centre_eV": -2.61, "lower_mark_eV": null, "upper_mark_eV": -0.6}, "Sn 5s": {"electrons_per_atom": 1.4, "centre_eV": -7.05, "lower_mark_eV": -7.6, "upper_mark_eV": -5.6}, "Sn 5p": {"electrons_per_atom": 3.3, "centre_eV": -1.4, "lower_mark_eV": -3.0, "upper_mark_eV": -0.6}, "I 5p": {"electrons_per_atom": 5.3, "centre_eV": -3.98, "lower_mark_eV": -4.9, "upper_mark_eV": -3.0}}, "shares_within_0.3_eV_of_the_valence_band_top_percent": {"Tb 5d": 47, "Sn 5p": 42, "I 5p": 10, "the rest": 1}, "shares_within_0.3_eV_of_the_conduction_band_bottom_percent": {"Tb 5d": 87, "I 5p": 5, "Sn 5p": 4, "the rest": 4}, "shares_of_the_highest_filled_state_percent": {"Sn 5p": 42, "Tb 5d": 42, "I 5p": 15, "the rest": 1}, "shares_of_the_lowest_empty_state_percent": {"Tb 5d": 93, "I 5p": 4, "the rest": 3}}, "ground_state": {"method": "r²SCAN+rVV10", "program": "our DFT code", "energy_above_hull_meV_per_atom": 0, "magnetic_order_without_4f_moments": "none"}, "notes_on_the_results": {"notes": ["Part of Tb 5d lies far down, among the s bands, which pull its lower mark down to −7.5 eV, so that isn't given as a value.", "The remaining notes are on the crystal's structure and ground state.", "In r²SCAN+rVV10, a gap as narrow as this crystal's is often half the real one, or less."]}, "run_times": {"this_property": ["Our DFT code, r²SCAN+rVV10 single point with density of states (5 atoms, 10×10×10 k-mesh, 15×15×15 k-mesh for the density of states): 44 s on 16 vCPUs (Intel Xeon)."]}}